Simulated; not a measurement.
{"formula": "Tl3Ce3GeS8", "space_group": "R-3m", "property": "a calculation that gave no result", "of": {"calculation": "magnetocrystalline anisotropy", "settings": {"functional": "r2SCAN", "self-consistent": false}}, "method": {"name": "magnetocrystalline anisotropy, for the crystal as relaxed in r²SCAN+rVV10", "program": "dft"}, "notes": ["The remaining notes are on the crystal's structure and ground state.", "r²SCAN leaves the 4f electron of trivalent Ce at the Fermi level, which can make an insulator a metal. A partly filled 4f shell has several states in r²SCAN, and a calculation can end in one that is up to 0.1 eV per atom above the lowest.", "r²SCAN+rVV10 can give a metal moments that are too large, or that the real one lacks, and can choose the wrong order."], "caution": "The crystal's structure or ground state is in some doubt; see the notes after the results.", "structure": {"cell": {"a": 8.134, "c": 21.919}, "sites": [["Tl", "9d", 0.5, 0, 0.5], ["Ce", "9e", 0.5, 0, 0], ["Ge", "3a", 0, 0, 0], ["S", "6c", 0, 0, 0.2645], ["S", "18h", 0.1649, 0.8351, 0.0642]], "relaxed_in": "r²SCAN+rVV10", "starting_structure": "a calculated one from the Alexandria database"}, "ground_state": {"method": "r²SCAN+rVV10", "program": "dft", "energy_above_hull_meV_per_atom": 121, "magnetic_order": "ferromagnetic", "kind_of_order_is_decided_in_this_method": false}, "notes_on_the_results": {"notes": ["The anisotropy is not settled, since the spins' response to spin–orbit coupling could not be solved.", "The remaining notes are on the crystal's structure and ground state.", "The magnetic order is undecided, since the lowest states are too close to rank with confidence.", "The ground state's Fermi level lies less than 0.1 eV below a gap of about 0.3 eV, with 2 holes between them for every 15 atoms."]}, "run_times": {"this_calculation": ["r²SCAN single point with force-theorem magnetic anisotropy, stopped by an error (15 atoms, 100 k-points, spin-polarised): 82 s on 16 vCPUs (Intel Xeon)."]}}